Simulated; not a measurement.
{"formula": "BaCa2OsO6(O2)", "space_group": "P-1", "property": "band gap", "method": {"name": "HSE06, without phonons or spin–orbit coupling, but for the values that name the coupling", "program": "dft", "known_error": "In our tests on 13 compounds of Ru, Rh or Os without moments, to which it gave under 2.3 eV, HSE06's gap was always wider than the measured one, by 0.35 eV on average."}, "notes": ["The change that spin–orbit coupling makes to the gap is from HSE06 made self-consistent with it.", "Coordinates of k are in the reciprocal axes of the conventional cell."], "values": {"band_gap_eV": 0.93, "gap_type": "indirect", "valence_top_at": "zone-boundary point k = (0.5, 0, 0.5)", "conduction_bottom_at": "Γ", "least_direct_gap_eV": 1.01, "least_direct_gap_at": "zone-boundary point k = (0.5, 0, 0.5)", "band_gap_with_spin_orbit_eV": 0.86, "least_direct_gap_with_spin_orbit_eV": 0.93}, "structure": {"cell": {"a": 4.399, "b": 5.203, "c": 7.195, "alpha": 89.67, "beta": 72.29, "gamma": 88.53}, "sites": [["Ba", "1a", 0, 0, 0], ["Ca", "2i", 0.2996, 0.4939, 0.3088], ["Os", "1f", 0.5, 0, 0.5], ["O", "2i", 0.1841, 0.2366, 0.6147], ["O", "2i", 0.2285, 0.7327, 0.606], ["O", "2i", 0.3354, 0.5019, 0.9893], ["O", "2i", 0.3817, 0.0016, 0.2729]], "relaxed_in": "r²SCAN", "starting_structure": "a calculated one from the Alexandria database"}, "ground_state": {"method": "r²SCAN", "program": "dft", "energy_above_hull_meV_per_atom": 29, "band_gap_eV": 0.15, "band_gap_with_spin_orbit_eV": 0.11, "magnetic_order": "none"}, "notes_on_the_results": {"notes": ["The coupling changes the ground state's gap by at most a third, and on average narrows its direct gaps by under a third of the least one, so the bands are taken not to be inverted by it."]}, "run_times": {"this_property": ["HSE06 single point with band energies, 3 runs (12 atoms): from 18 s (48 k-points, bands at 5 k-points) to 35 s (108 k-points, bands at 5 k-points) on 16 vCPUs (Intel Xeon), summing to 79 s.", "HSE06 single point, 3 runs (12 atoms): from 16 s (60 k-points) to 63 s (108 k-points) on 16 vCPUs, summing to 1.7 min.", "HSE06+SOC single point with band energies, 2 runs (12 atoms, 60 k-points): 2.3 min (bands at 7 k-points) and 2.6 min (bands at 1 k-point) on 16 vCPUs (Intel Xeon).", "Together these used 2.1 vCPU-hours."]}}